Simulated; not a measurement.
{"formula": "C8H6Cl2O4", "space_group": "Pnma", "property": "point defect", "of": {"defect": "H vacancy", "site": ["H", "8d", 0.0478, 0.5265, 0.7313]}, "method": {"name": "HSE06 supercell at one k-point, with the atoms held where r²SCAN+rVV10 left them after a search in PBEsol, and corrected for its size", "program": "VASP 6.6.1, with our DFT code for the band gap and the permittivities, and pydefect 0.10.1 for the correction"}, "notes": ["VASP then ran HSE06 on one of the defect's structures and on the perfect cell, with the atoms held. Those are the states that were stable in r²SCAN or might become so, and the hybrid hasn't tested any other charge. The valence-band top is the perfect cell's highest level, moved by r²SCAN's step from its k-point to the true top, and the gap of 1.9 eV is HSE06's by our DFT code."], "caution": "Some of these results are doubtful; see the notes after them.", "values": {"host_band_gap_eV": 1.91, "stable_charges": [0], "further_charges_may_be_stable": true, "transition_levels": []}, "structure": {"cell": {"a": 9.891, "b": 15.994, "c": 5.403}, "sites": [["C", "4c", 0.1103, 0.25, 0.1661], ["C", "4c", 0.2841, 0.25, 0.7395], ["C", "8d", 0.0112, 0.59, 0.7069], ["C", "8d", 0.1429, 0.1701, 0.036], ["C", "8d", 0.2312, 0.1719, 0.8436], ["H", "8d", 0.0261, 0.0997, 0.48], ["H", "8d", 0.0478, 0.5265, 0.7313], ["H", "8d", 0.0904, 0.6346, 0.7514], ["O", "4c", 0.0667, 0.25, 0.3763], ["O", "4c", 0.3648, 0.25, 0.567], ["O", "8d", 0.099, 0.0971, 0.1185], ["Cl", "8d", 0.2163, 0.5804, 0.2094]], "relaxed_in": "r²SCAN+rVV10", "starting_structure": "a measured one from the Crystallography Open Database"}, "ground_state": {"method": "r²SCAN+rVV10", "program": "our DFT code", "energy_above_hull_meV_per_atom": 367, "magnetic_order": "none"}, "notes_on_the_results": {"notes": ["Charges from +3 to −1 were calculated, in a supercell of 160 atoms whose images lie 10.8 Å apart. There, at one mean-value k-point, away from Γ, VASP relaxed ten defect structures with PBEsol, and then, with r²SCAN+rVV10, the best at each charge that the defect held. A relaxation stops, often at its first step in the second functional, once it is predicted to gain under 4 meV more in the first or 8 meV in the second, and that gain is counted. One that runs out of steps may have up to 50 meV left. The size correction (after Kumagai and Oba) uses a static permittivity of 3.5 to 4.0 by axis. Of three sites it is on the one that is lowest at a charge of +1, by 1.17 and 1.36 eV in PBEsol. Its other charges were started only there, and on another site its levels may differ.", "The defect is neutral at every Fermi level, with no level found in the gap. No positive state was found to be stable in the gap. No negative state was found to be stable in the gap.", "Counting from the valence-band top, the study from r²SCAN+rVV10's energies, in the same gap, has no level in the gap.", "At a charge of 0, with one unpaired electron and 74% of the atoms' spin on two O and two C, its nearest C (at first 1.09 Å away) moves about 0.85 Å outwards, and one C and one O have formed a bond of 1.45 Å.", "In our runs such a defect very seldom keeps an odd electron at every Fermi level, so another stable charge and its level may well have been missed.", "The study in r²SCAN has this doubt. The charge +1 would be stable if its energy weren't taken to move with the valence-band top from r²SCAN to HSE06. In our runs HSE06 gave about two thirds of such defects a positive charge, so any level near that band may be wrong, and +1 may be stable.", "The remaining notes are on the crystal's structure and ground state.", "Its volume ends 6% smaller than in the measured structure from which it began. The calculation leaves out thermal and zero-point expansion.", "In our tests on crystals of molecules, so narrow a gap in r²SCAN+rVV10 was typically 25 to 40% narrower than HSE06's, which may itself be too narrow."], "on_the_method": {"known_error": "This sort of defect wasn't checked systematically, but donors' levels deeper than 0.1 eV were 0.3 eV from measured ones on average, and anion vacancies' 0.5 eV."}}, "run_times": {"this_property": ["Our DFT code, r²SCAN single point, 2 runs (80 atoms): 6 s (12 k-points) and 40 s (48 k-points) on 16 vCPUs.", "Our DFT code, r²SCAN single point with band energies, 4 runs (80 atoms): from 13 s (30 k-points, bands at 4 k-points) to 50 s (12 k-points, bands at 39 k-points) on 16 vCPUs, summing to 92 s.", "Our DFT code, HSE06 single point with band energies (80 atoms, 8 k-points, bands at 1 k-point): 2.1 min on 32 vCPUs (Intel Xeon).", "Our DFT code, r²SCAN DFPT Γ-point phonons, permittivity and Born charges with their ground state (80 atoms, 24 k-points, further k-points of its own for the field's response): 24 min on 16 vCPUs (Intel Xeon).", "pydefect, finite-size charge corrections, 9 runs: 2 to 3 s each on 4 vCPUs, summing to 19 s.", "Its runs, timed or not, include those on the perfect crystal, and the semilocal search for the defect's structures."]}}